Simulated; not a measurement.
{"formula": "Rb4HgS3", "space_group": "Cc", "property": "relaxed structure and formation energy", "method": {"name": "r²SCAN+rVV10", "program": "dft"}, "notes": ["The values with spin–orbit coupling rest on a further run, with no atom moved. All the others leave it out.", "The hull is built from a list of measured and predicted phases of these elements, in the same method. Most of those were relaxed by a learned potential and then loosely by DFT, which in a few left the potential's cell as it was.", "A label such as Rb1 counts that element's sites, in the structure's order.", "The gap in r²SCAN+rVV10 is typically 20 to 30% too narrow, by our tests."], "caution": "Some of these results are doubtful; see the notes after them.", "structure": {"cell": {"a": 15.016, "b": 8.506, "c": 9.653, "beta": 119.38}, "sites": [["Rb", "4a", 0, 0.2616, 0], ["Rb", "4a", 0.0993, 0.2724, 0.5286], ["Rb", "4a", 0.2908, 0.2363, 0.0215], ["Rb", "4a", 0.3568, 0.3959, 0.6874], ["Hg", "4a", 0.2239, 0.102, 0.3052], ["S", "4a", 0.0722, -0.0427, 0.2836], ["S", "4a", 0.2247, 0.3976, 0.3017], ["S", "4a", 0.3598, 0.0507, 0.7884]], "relaxed_in": "r²SCAN+rVV10", "before_relaxation": {"source": "a calculated one from the Alexandria database", "space_group": "Cc", "cell": {"a": 16.046, "b": 7.933, "c": 11.108, "beta": 117.45}, "sites": [["Rb", "4a", 0, 0.158, 0], ["Rb", "4a", 0.0994, 0.2948, 0.6335], ["Rb", "4a", 0.2695, 0.271, 0.0349], ["Rb", "4a", 0.3998, 0.2271, 0.7452], ["Hg", "4a", 0.2463, 0.1707, 0.3673], ["S", "4a", 0.0999, 0.0287, 0.3386], ["S", "4a", 0.2785, 0.4602, 0.3099], ["S", "4a", 0.4011, 0.004, 0.9924]]}}, "values": {"formation_energy_eV_per_atom": -1.057, "energy_above_hull_meV_per_atom": 52, "cohesive_energy_eV_per_atom": 2.72, "band_gap_eV": 2.25, "gap_is_direct": true, "least_direct_gap_eV": 2.25, "density_g_per_cm3": 3.95, "volume_Å3_per_atom": 33.57, "magnetic_order": "none", "formation_energy_with_spin_orbit_eV_per_atom": -1.062, "band_gap_with_spin_orbit_eV": 2.23, "least_direct_gap_with_spin_orbit_eV": 2.23, "dimensions_of_bonding": 3, "is_polar": true, "nearest_neighbours_Å": {"Hg–S": 2.49, "Rb–S": 3.09}, "neighbours": {"Rb1": "5 S at 3.23 to 3.85 Å, 2 Hg at 3.48 and 3.80 Å and 1 Rb at 3.67 Å [1 more S at 4.53 Å]", "Rb2": "6 S at 3.32 to 3.94 Å, 2 Rb at 3.55 and 3.79 Å and 1 Hg at 3.77 Å [RbS₆ octahedron, uneven bonds, angles 72 to 106°]", "Rb3": "5 S at 3.30 to 3.62 Å, 2 Hg at 3.40 and 3.54 Å and 1 Rb at 3.43 Å [1 more S at 4.16 Å]", "Rb4": "4 S at 3.09 to 3.25 Å [RbS₄ tetrahedron, angles 105 to 115°]", "Hg": "3 S (1 at 2.49 and 2 at 2.51 Å) [HgS₃ trigonal plane]", "S1 and S3": "1 Hg at 2.49 to 2.51 Å and 6 Rb at 3.09 to 3.94 Å", "S2": "1 Hg at 2.51 Å and 8 Rb at 3.22 to 3.85 Å"}, "lowest_mixture_of_other_formulas": [{"formula": "Rb6HgS4", "space_group": "P6_3mc", "share_of_atoms": 0.688, "formation_energy_eV_per_atom": -1.155, "structure_is_from": "the Materials Project"}, {"formula": "Rb2HgS2", "space_group": "Pbam", "share_of_atoms": 0.312, "formation_energy_eV_per_atom": -1.011, "structure_is_from": "our own calculations"}], "energy_above_that_mixture_meV_per_atom": 52}, "notes_on_the_results": {"notes": ["DFT reaches this structure both by itself and after a learned potential has taken the relaxation's first steps. No distortion of lower symmetry was looked for, except any that an order of spins or orbitals brings, so the crystal may be unstable against one.", "The crystal's relaxation moved far from the starting structure.", "The formation energy is relative to bcc Rb, solid Hg and orthorhombic S₈.", "No moments survive from a start with parallel spins.", "The band gap is direct, at Γ."], "on_the_method": {"known_error": "On compounds with a large volume per atom in our tests, it missed measured formation enthalpies by 0.06 eV per atom and volumes by 1.7% on average. Its competing phases and elements may have used any of our builds. Put on one zero, their energies agreed within 0.13 meV per atom in nine of ten, but about one magnetic run in fifty ended in another state."}}, "run_times": {"relaxation_and_ground_state": ["The learned potential PET-MAD, first guess at the structure, which DFT may not use (16 atoms): 17 s on 4 vCPUs (AMD EPYC).", "r²SCAN+rVV10 single point, 3 runs (16 atoms): from 18 s (18 k-points, spin-polarised) to 23 s (96 k-points) on 16 vCPUs (Intel Xeon), summing to 59 s.", "r²SCAN+rVV10 single point (16 atoms, 16 k-points): 24 s on 4 vCPUs (Intel Xeon).", "r²SCAN+rVV10 relaxation, 4 runs (16 atoms): from 4 s (16 k-points, 2 steps) to 31 s (18 k-points, 10 steps) on 16 vCPUs, summing to 56 s.", "r²SCAN+rVV10 single point with band energies, 2 runs (16 atoms, 3×3×3 k-mesh): 11 s (bands at 15 k-points) and 20 s (bands at 64 k-points) on 16 vCPUs (Intel Xeon).", "r²SCAN+rVV10 single point with band energies (16 atoms, 3×3×3 k-mesh, bands at 6 k-points): 30 s on 4 vCPUs (Intel Xeon).", "r²SCAN+rVV10+SOC single point with band energies (16 atoms, 16 k-points, bands at 9 k-points): 29 s on 16 vCPUs (Intel Xeon).", "Together these used 51 vCPU-minutes."]}}